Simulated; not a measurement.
{"material": "amorphous SiO₂/largely crystalline HfO₂ with an oxide layer of 75% Be and 25% Ga", "family": "dipole layers between amorphous silica and largely crystalline hafnia", "design": {"dopant": "Ga", "codopant": "Be", "share": 75}, "added_cations_1e14_per_cm2": {"Be": 5.44, "Ga": 1.81}, "method": "Learned potentials made this structure. NEP89 quenched the two films, and PET-MAD relaxed them, and then, with every mass set to 25 u, melted the middle of the stack at 5000 K, held it at 3200 K for 4.5 ps, cooled it to 1400 K in 9 ps and then to 100 K, and relaxed it. r²SCAN at 500 eV (PAW, Γ point, dipole correction) then relaxed it for up to 12 steps, towards 0.12 eV/Å. Atoms tagged 0 stayed where the potentials put them, and those tagged 2 moved as one body. The undoped stacks' and crystalline oxides' values were calculated beforehand in the DFT code, with the same PAW files. A threshold shift is the vacuum step of a blank, which is the same stack with a layer of HfO₂, less this stack's.", "check_against_measurements": "This method missed its check: for six elements, differences between mean shifts were 0.32 V off, where 0.25 was allowed and predicting no change gives 0.44. That supports a large change's direction, and not its size. The other quantities are unchecked. No measured shift was compared for Be. No measured shift was compared for Ga.", "limits": "There is no silicon channel, gate metal or fixed charge, and the layer was put at the interface by hand. The potentials have no explicit long-range electrostatics. PET-MAD's energies favour large dipoles more than r²SCAN's do, so it probably exaggerates differences between layers. The slab's free faces can set its gap. The melt's height is fixed by an assumed volume for each oxide, which the added thickness mostly repeats.", "note": "This is one small glass. Its step scatters from glass to glass by 0.6 to 1.2 V, depending on the layer, so only the mean of many is a prediction. A state's shares are as the DFT code divides it among the atoms, and another division would give other shares.", "zero_of_the_shifts": "The blank only adds HfO₂ to HfO₂, which should shift nothing, yet its vacuum step lies 0.26 ± 0.05 V from that of the stack with no layer, for an unknown cause. So the zero of these shifts is unsure by about that much, and those from the blank were mostly more negative than the measured ones.", "threshold_shift_of_all_cells_V": {"mean": 0.144, "standard_error": 0.078, "cells": 127, "mean_from_the_stack_with_no_layer": 0.412}, "r2SCAN": {"vacuum_step_hafnia_less_silica_eV": -2.202, "slab_gap_eV": 4.182, "highest_filled_state_shares": {"O": 0.95, "Si": 0.02, "Hf": 0.02, "Ga": 0.0, "Be": 0.01}, "lowest_empty_state_shares": {"O": 0.39, "Si": 0.0, "Hf": 0.6, "Ga": 0.0, "Be": 0.0}, "threshold_shift_V": 0.542, "largest_force_left_eV_per_angstrom": 0.114, "dopants": {"Be": {"effective_coordination_number": 3.31, "oxygen_bond_angstrom": 1.588, "share_of_its_oxygens_on_Si": 0.56, "share_of_its_oxygens_on_Hf": 0.69}, "Ga": {"effective_coordination_number": 3.88, "oxygen_bond_angstrom": 1.852, "share_of_its_oxygens_on_Si": 0.25, "share_of_its_oxygens_on_Hf": 0.75}}, "Si_O_Si_bridges": 41, "oxygens_on_one_Si": 15, "O_O_bonds": 0}, "structure_from_the_learned_potentials": {"cell_angstrom": [10.5, 10.5, 28.0], "elements": "O O O O O O Si O O O O Si O Si O O O O O O Si Si O O O Si O O Si Si O O Si O O O Si Si O O O Si O Si O Si O O O O O Si Si Si O O Si Si O Si O Si O Si O O O Si O O O Si O Hf Hf O O Hf O Hf Hf O O Hf O O Hf O O O O O Hf Hf Hf O O O O O O Hf O Hf O O O Hf O Hf O Hf Hf Hf O O Hf O O O O O O Hf O O O O O O O O Hf O O O Hf Hf O O Hf Hf O O Ga O O O O O Be O Be Be Be O Be Ga Be O O", "tags": "01110010100100101010101110010100001011001011010001100111001001001101110112221122112222222111111122212222122211122111112121111222112112212122211111111111111111111", "positions_angstrom": [[5.513, 0.102, 5.637], [9.728, 0.508, 9.869], [0.342, 4.302, 17.132], [5.97, 7.03, 10.558], [1.048, 9.253, 6.401], [4.401, 6.578, 8.525], [4.38, 3.6, 9.77], [0.268, 1.223, 5.596], [4.108, 4.055, 17.461], [9.171, 1.807, 7.582], [7.974, 6.078, 5.468], [5.342, 2.849, 17.103], [6.774, 4.021, 6.446], [9.333, 6.546, 8.21], [6.579, 1.28, 12.481], [2.059, 8.61, 8.714], [9.717, 8.763, 11.38], [5.366, 3.629, 8.528], [9.502, 6.638, 9.815], [2.837, 3.448, 9.088], [4.989, 7.748, 9.495], [8.251, 4.642, 6.246], [4.503, 4.86, 10.776], [9.609, 7.604, 15.766], [1.156, 4.615, 11.018], [6.03, 10.327, 8.651], [4.247, 4.987, 6.483], [6.19, 0.097, 10.224], [10.263, 1.562, 8.734], [2.229, 8.669, 10.302], [8.074, 7.434, 7.655], [4.642, 2.486, 6.229], [9.298, 1.867, 5.962], [9.106, 3.44, 5.524], [10.043, 0.681, 12.478], [2.879, 0.58, 6.136], [5.465, 1.031, 11.344], [0.284, 4.712, 12.376], [4.71, 0.629, 8.11], [7.489, 8.835, 5.541], [2.178, 1.436, 13.987], [4.408, 0.924, 6.52], [10.106, 6.212, 12.351], [3.182, 1.689, 12.697], [7.22, 0.104, 7.598], [5.64, 5.764, 11.554], [5.75, 8.758, 8.414], [9.016, 5.047, 7.636], [2.831, 7.26, 6.58], [2.257, 2.346, 11.492], [1.477, 9.983, 10.937], [1.318, 0.357, 6.516], [1.547, 7.996, 7.307], [1.683, 3.276, 10.264], [1.289, 4.324, 13.598], [1.402, 7.402, 10.904], [7.268, 7.373, 6.221], [4.265, 6.544, 6.903], [4.082, 0.44, 12.066], [5.257, 3.793, 6.915], [1.049, 0.831, 8.053], [4.688, 6.539, 14.491], [5.643, 7.14, 6.261], [7.098, 10.354, 5.986], [4.902, 2.333, 10.6], [3.843, 8.499, 10.426], [0.276, 7.023, 7.589], [10.351, 10.272, 11.192], [6.968, 4.938, 11.848], [0.325, 2.838, 9.515], [8.124, 0.929, 5.324], [10.289, 7.271, 11.094], [5.346, 2.097, 18.652], [0.442, 1.909, 22.245], [0.443, 7.164, 22.244], [5.695, 3.062, 22.667], [9.169, 10.103, 19.025], [2.116, 3.329, 17.46], [9.196, 8.314, 22.668], [9.193, 9.749, 21.14], [7.954, 6.811, 15.066], [4.834, 7.4, 17.895], [2.187, 8.312, 22.67], [7.442, 7.165, 22.249], [7.442, 0.66, 20.659], [3.942, 0.66, 20.657], [2.192, 4.498, 21.147], [5.693, 8.313, 22.676], [9.193, 5.871, 22.617], [5.831, 5.041, 19.013], [9.454, 1.84, 17.838], [2.027, 6.984, 17.973], [5.59, 8.946, 16.878], [9.095, 8.726, 17.311], [7.385, 0.876, 18.511], [9.13, 4.714, 19.066], [7.446, 3.386, 20.852], [3.942, 5.911, 20.662], [0.446, 5.903, 20.664], [7.09, 2.399, 17.198], [0.444, 3.377, 20.855], [3.942, 7.162, 22.248], [5.69, 0.622, 22.614], [2.191, 9.747, 21.138], [2.432, 3.359, 15.447], [0.442, 8.627, 20.845], [2.195, 5.87, 22.618], [5.694, 4.502, 21.143], [4.812, 8.116, 14.956], [3.798, 0.725, 18.473], [7.49, 10.02, 17.046], [5.692, 9.75, 21.144], [9.196, 4.5, 21.146], [7.586, 5.899, 18.459], [7.288, 7.5, 17.04], [7.874, 4.869, 16.711], [8.975, 3.105, 16.351], [5.655, 10.044, 18.824], [2.19, 3.059, 22.675], [8.011, 4.894, 14.29], [3.943, 3.385, 20.858], [9.45, 3.714, 12.457], [2.141, 4.749, 19.037], [3.982, 5.818, 18.547], [7.241, 8.212, 13.992], [9.191, 0.619, 22.612], [3.943, 8.633, 20.859], [0.442, 0.653, 20.66], [5.766, 3.423, 15.561], [1.752, 1.361, 16.796], [7.441, 5.912, 20.664], [3.668, 9.66, 17.041], [0.545, 0.696, 18.464], [9.193, 3.061, 22.672], [5.691, 5.871, 22.616], [3.298, 5.881, 14.914], [7.443, 1.916, 22.241], [0.359, 5.797, 18.542], [7.442, 8.634, 20.858], [2.191, 0.617, 22.611], [3.941, 1.912, 22.243], [5.959, 1.685, 14.34], [2.196, 9.896, 19.073], [2.201, 2.018, 19.028], [9.341, 2.016, 13.431], [9.358, 7.2, 18.592], [10.354, 2.547, 14.924], [5.801, 10.327, 15.008], [4.932, 6.369, 12.894], [5.965, 5.95, 15.307], [5.966, 8.975, 14.256], [4.262, 1.67, 16.493], [1.286, 2.84, 14.43], [2.512, 4.672, 14.573], [6.735, 4.617, 15.368], [4.348, 2.563, 13.419], [8.075, 4.588, 12.774], [2.16, 8.731, 17.55], [2.773, 1.681, 15.546], [0.496, 9.52, 17.215], [7.957, 2.128, 14.66]]}, "structure_after_r2SCAN": {"cell_angstrom": [10.5, 10.5, 28.0], "elements": "O O O O O O Si O O O O Si O Si O O O O O O Si Si O O O Si O O Si Si O O Si O O O Si Si O O O Si O Si O Si O O O O O Si Si Si O O Si Si O Si O Si O Si O O O Si O O O Si O Hf Hf O O Hf O Hf Hf O O Hf O O Hf O O O O O Hf Hf Hf O O O O O O Hf O Hf O O O Hf O Hf O Hf Hf Hf O O Hf O O O O O O Hf O O O O O O O O Hf O O O Hf Hf O O Hf Hf O O Ga O O O O O Be O Be Be Be O Be Ga Be O O", "tags": "01110010100100101010101110010100001011001011010001100111001001001101110112221122112222222111111122212222122211122111112121111222112112212122211111111111111111111", "positions_angstrom": [[5.513, 0.102, 5.637], [9.723, 0.507, 9.859], [0.341, 4.464, 16.954], [5.991, 7.024, 10.515], [1.048, 9.253, 6.401], [4.401, 6.578, 8.525], [4.365, 3.605, 9.75], [0.268, 1.223, 5.596], [4.104, 4.207, 17.301], [9.171, 1.807, 7.582], [7.974, 6.078, 5.468], [5.356, 3.031, 16.963], [6.774, 4.021, 6.446], [9.333, 6.546, 8.21], [6.597, 1.384, 12.424], [2.059, 8.61, 8.714], [9.703, 8.793, 11.366], [5.366, 3.629, 8.528], [9.488, 6.656, 9.812], [2.837, 3.448, 9.088], [4.988, 7.75, 9.483], [8.251, 4.642, 6.246], [4.458, 4.869, 10.746], [9.587, 7.807, 15.53], [1.143, 4.664, 10.94], [6.03, 10.327, 8.651], [4.247, 4.987, 6.483], [6.207, 0.108, 10.22], [10.263, 1.562, 8.734], [2.233, 8.68, 10.298], [8.074, 7.434, 7.655], [4.642, 2.486, 6.229], [9.298, 1.867, 5.962], [9.106, 3.44, 5.524], [10.06, 0.702, 12.464], [2.879, 0.58, 6.136], [5.476, 1.058, 11.312], [0.265, 4.763, 12.288], [4.71, 0.629, 8.11], [7.489, 8.835, 5.541], [2.2, 1.504, 13.928], [4.408, 0.924, 6.52], [10.075, 6.253, 12.326], [3.194, 1.737, 12.634], [7.22, 0.104, 7.598], [5.625, 5.754, 11.485], [5.75, 8.758, 8.414], [9.016, 5.047, 7.636], [2.831, 7.26, 6.58], [2.232, 2.369, 11.458], [1.483, 9.999, 10.926], [1.318, 0.357, 6.516], [1.547, 7.996, 7.307], [1.668, 3.301, 10.231], [1.293, 4.402, 13.495], [1.391, 7.425, 10.904], [7.268, 7.373, 6.221], [4.265, 6.544, 6.903], [4.107, 0.467, 12.066], [5.257, 3.793, 6.915], [1.049, 0.831, 8.053], [4.661, 6.652, 14.377], [5.643, 7.14, 6.261], [7.098, 10.354, 5.986], [4.866, 2.33, 10.569], [3.848, 8.497, 10.427], [0.276, 7.023, 7.589], [10.36, 10.288, 11.179], [6.933, 4.891, 11.753], [0.306, 2.844, 9.51], [8.124, 0.929, 5.324], [10.279, 7.309, 11.072], [5.338, 2.268, 18.499], [0.442, 2.088, 22.053], [0.443, 7.343, 22.051], [5.695, 3.242, 22.474], [9.167, 10.267, 18.836], [2.111, 3.492, 17.312], [9.196, 8.493, 22.476], [9.193, 9.928, 20.947], [7.94, 6.981, 14.86], [4.816, 7.566, 17.671], [2.187, 8.491, 22.477], [7.442, 7.345, 22.056], [7.442, 0.839, 20.466], [3.942, 0.839, 20.464], [2.193, 4.678, 20.954], [5.693, 8.493, 22.483], [9.193, 6.051, 22.424], [5.831, 5.229, 18.821], [9.468, 1.998, 17.667], [2.012, 7.16, 17.776], [5.604, 9.129, 16.668], [9.098, 8.909, 17.084], [7.405, 1.045, 18.329], [9.128, 4.9, 18.879], [7.446, 3.565, 20.659], [3.942, 6.09, 20.469], [0.446, 6.082, 20.471], [7.111, 2.627, 17.094], [0.444, 3.556, 20.662], [3.942, 7.341, 22.055], [5.69, 0.801, 22.421], [2.191, 9.926, 20.946], [2.452, 3.47, 15.32], [0.442, 8.806, 20.653], [2.195, 6.049, 22.425], [5.694, 4.682, 20.95], [4.751, 8.248, 14.763], [3.805, 0.888, 18.283], [7.505, 10.23, 16.839], [5.692, 9.93, 20.952], [9.196, 4.68, 20.953], [7.586, 6.095, 18.263], [7.288, 7.698, 16.85], [7.893, 5.068, 16.545], [8.988, 3.289, 16.206], [5.661, 10.208, 18.627], [2.19, 3.238, 22.482], [8.004, 5.03, 14.148], [3.943, 3.564, 20.665], [9.445, 3.752, 12.368], [2.14, 4.932, 18.849], [3.983, 6.0, 18.348], [7.167, 8.346, 13.792], [9.191, 0.798, 22.42], [3.943, 8.813, 20.666], [0.442, 0.832, 20.468], [5.789, 3.598, 15.424], [1.809, 1.484, 16.672], [7.441, 6.092, 20.472], [3.675, 9.83, 16.844], [0.552, 0.85, 18.283], [9.193, 3.241, 22.479], [5.691, 6.051, 22.424], [3.273, 5.998, 14.822], [7.443, 2.095, 22.049], [0.358, 5.979, 18.351], [7.442, 8.813, 20.665], [2.191, 0.796, 22.418], [3.942, 2.091, 22.05], [5.953, 1.818, 14.259], [2.209, 10.048, 18.884], [2.2, 2.19, 18.878], [9.345, 2.064, 13.353], [9.371, 7.378, 18.368], [10.371, 2.655, 14.819], [5.783, 10.432, 14.856], [4.918, 6.384, 12.806], [5.96, 6.119, 15.204], [5.884, 9.1, 14.054], [4.329, 1.81, 16.312], [1.303, 2.921, 14.321], [2.505, 4.784, 14.45], [6.746, 4.794, 15.222], [4.346, 2.66, 13.32], [8.067, 4.616, 12.664], [2.174, 8.901, 17.336], [2.818, 1.793, 15.434], [0.501, 9.678, 17.037], [7.965, 2.246, 14.573]]}, "run_times": ["melt and quench of 2 cells with the learned potential PET-MAD, 64 runs (161 atoms): 1,880 to 5,848 s each on 4 vCPUs (AMD EPYC, Intel Xeon).", "r²SCAN relaxation, 127 runs (161 atoms): 128 to 845 s each on 16 vCPUs (AMD EPYC, Intel Xeon).", "HSE06 single point, 4 runs (161 atoms): 317 to 617 s each on 16 vCPUs (AMD EPYC)."]}